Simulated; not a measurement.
{"formula": "K2MnCl2F2", "space_group": "I4/mmm", "property": "relaxed structure and formation energy", "method": {"name": "r²SCAN+U (U = 1.7 eV on Mn)", "program": "dft", "known_error": "On oxides and halides with a U in our tests, it missed measured formation enthalpies by 0.03 eV per atom and volumes by 1% on average. Its competing phases and elements may have used any of our builds. Put on one zero, their energies agreed within 0.13 meV per atom in nine of ten, but about one magnetic run in fifty ended in another state."}, "notes": ["A learned potential took the relaxation's first steps, and DFT finished it. No distortion of lower symmetry was looked for, except any that an order of spins or orbitals brings, so the crystal may be unstable against one.", "The hull is built from a list of measured and predicted phases of these elements, in the same method. Most of those were relaxed by a learned potential and then loosely by DFT, which in a few left the potential's cell as it was.", "The energies of the metals with a U, and of O₂, F₂ and Cl₂, each have a shift that is fitted to measured formation enthalpies.", "In our tests on fluorides of Cr and Co, the method favoured the metal's higher valence by about 0.2 eV per metal atom, which bears on the energy above the hull.", "The formation energy is relative to bcc K, Mn's fitted energy, Cl₂'s fitted energy and F₂'s fitted energy.", "Our list of phases has no other structure of this formula, so none was compared.", "Its gap is called direct or indirect in the zone of the magnetic cell, which is twice as large as the crystal's primitive cell and folds its bands.", "In our tests on five chlorides and bromides, the gap in r²SCAN with a U was up to 1.5 eV too narrow. We have tested no fluoride, whose gap may be several eV too narrow.", "r²SCAN+U can choose the wrong magnetic order, or give one to a crystal that really has none."], "structure": {"cell": {"a": 4.322, "c": 15.424}, "sites": [["K", "4e", 0, 0, 0.3717], ["Mn", "2a", 0, 0, 0], ["Cl", "4e", 0, 0, 0.163], ["F", "4c", 0, 0.5, 0]], "relaxed_in": "r²SCAN+U (U = 1.7 eV on Mn)", "before_relaxation": {"source": "a calculated one from the Alexandria database", "space_group": "I4/mmm", "cell": {"a": 4.382, "c": 15.772}, "sites": [["K", "4e", 0, 0, 0.3694], ["Mn", "2a", 0, 0, 0], ["Cl", "4e", 0, 0, 0.1614], ["F", "4c", 0, 0.5, 0]]}}, "values": {"formation_energy_eV_per_atom": -2.55, "energy_above_hull_meV_per_atom": 0, "band_gap_eV": 4.79, "gap_is_direct": false, "least_direct_gap_eV": 5.01, "density_g_per_cm3": 2.79, "volume_Å3_per_atom": 20.58, "magnetic_order": "antiferromagnetic", "kind_of_order_is_decided_in_this_method": true, "net_moment_μB_per_formula_unit": 0.0, "dimensions_of_bonding": 3, "is_polar": false, "nearest_neighbours_Å": {"Mn–F": 2.16, "Mn–Cl": 2.51, "K–F": 2.93}, "neighbours": {"K": "4 F at 2.93 Å and 5 Cl (4 at 3.10 and 1 at 3.22 Å)", "Mn": "4 F at 2.16 Å and 2 Cl at 2.51 Å [MnF₄Cl₂ octahedron]", "Cl": "1 Mn at 2.51 Å and 5 K (4 at 3.10 and 1 at 3.22 Å)", "F": "2 Mn at 2.16 Å (180° apart) and 4 K at 2.93 Å"}, "shortest_distances_of_other_pairs_Å": {"K–Mn": 3.64, "K–K": 3.96}, "lowest_mixture_of_other_formulas": [{"formula": "K3Mn2Cl2F5", "space_group": "I4/mmm", "share_of_atoms": 0.686, "formation_energy_eV_per_atom": -2.752, "structure_is_from": "Alexandria"}, {"formula": "K4MnCl6", "space_group": "R-3c", "share_of_atoms": 0.314, "formation_energy_eV_per_atom": -2.09, "structure_is_by_analogy": true}], "energy_above_that_mixture_meV_per_atom": -6}, "notes_on_the_results": {"notes": ["Through its 2 Cl and 4 F, Mn shares corners with 4 Mn (Mn–F–Mn 180°). That count leaves out K.", "The relaxed crystal is itself among the listed phases, one from Alexandria.", "Occupations of the d shells' natural orbitals, out of 1 for each spin, with U = 1.7 eV on Mn: Mn, majority 1.00 × 3, 0.99 × 2 and minority 0.09, 0.07, 0.03 × 2, 0.02."]}, "run_times": {"relaxation_and_ground_state": ["The learned potential PET-OMat, first guess at the structure, which DFT may not use (7 atoms): 7 s on 4 vCPUs (AMD EPYC).", "r²SCAN+U single point, 7 runs (spin-polarised): from 6 s (7 atoms, 64 k-points, light settings) to 21 s (7 atoms, 288 k-points) on 4 vCPUs (Intel Xeon), summing to 73 s.", "r²SCAN+U single point (14 atoms, 144 k-points, spin-polarised): 6 s on 16 vCPUs (AMD EPYC).", "r²SCAN+U relaxation (7 atoms, 64 k-points, spin-polarised, 6 steps): 14 s on 4 vCPUs (Intel Xeon).", "r²SCAN+U single point with band energies, 3 runs (14 atoms, 144 k-points, spin-polarised): from 14 s (bands at 7 k-points) to 26 s (bands at 64 k-points) on 16 vCPUs (Intel Xeon), summing to 55 s.", "Together these used 23 vCPU-minutes."]}}